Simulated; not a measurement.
{"formula": "CoFeTa4O12", "space_group": "Cmmm", "property": "magnetic ordering temperature, exchange couplings and magnons", "method": {"name": "r²SCAN+U (U = 2.3 eV on Co and 2.5 eV on Fe) fit to collinear orders' energies, with a classical Monte Carlo", "program": "The DFT code and UppASD 6.0.2", "known_error": "On oxides and fluorides with a U it was mostly too low, and came within a quarter of the measured ordering temperature for 7 of 9 in our first test but only 1 of 11 in a second, where it gave 0.1 to 2 times the measured one, and it was far too high for a ferromagnetic iodide."}, "notes": ["These values belong to the calculated collinear order, which may well not be the real one, and another order would have others.", "The couplings are from the energies of collinear orders, with the relaxed crystal held. 15 runs were made, in cells of up to 36 atoms. The k-meshes have 24 to 48 points.", "The model leaves out anisotropy, which can hold a collinear order against a small gain.", "The Curie–Weiss temperature is much rougher than an ordering temperature, and can have the wrong sign where couplings compete.", "A coupling's neighbours are the number of such pairs that an atom of its first site has, on average.", "With a U the couplings and magnons may still be too strong. Classical spins order too low, which can hide that in the temperature.", "The values leave out spin–orbit coupling.", "The remaining notes are on the crystal's structure and ground state.", "In our tests on oxides, the gap in r²SCAN with a U missed measured ones by 0.5 eV on average, and was about as often too wide as too narrow.", "r²SCAN+U can choose the wrong magnetic order, or give one to a crystal that really has none."], "caution": "Some of these results are doubtful; see the notes after them.", "values": {"neel_temperature_K": null, "mean_field_temperature_K": null, "curie_weiss_temperature_K": -7.9, "model_keeps_the_order": false, "magnon_bandwidth_meV": null, "mean_spins_with_what_they_induce_μB": {"Co": 3.0, "Fe": 4.0}, "chief_couplings": [{"pair": "Co–Co", "distance_Å": 4.76, "neighbours": 4, "spins": "half opposed", "J_meV": -0.02}, {"pair": "Co–Co", "distance_Å": 6.72, "neighbours": 2, "spins": "opposed", "J_meV": -1.32}, {"pair": "Co–Co", "distance_Å": 9.18, "neighbours": 2, "spins": "parallel", "J_meV": -0.01}, {"pair": "Fe–Fe", "distance_Å": 4.76, "neighbours": 4, "spins": "half opposed", "J_meV": 0.07}, {"pair": "Fe–Fe", "distance_Å": 6.72, "neighbours": 2, "spins": "opposed", "J_meV": -1.83}, {"pair": "Co–Fe", "distance_Å": 5.69, "neighbours": 4, "spins": "half opposed", "J_meV": 0.17}, {"pair": "Co–Fe", "distance_Å": 5.69, "neighbours": 4, "spins": "half opposed", "J_meV": 0.12}]}, "structure": {"cell": {"a": 6.718, "b": 6.745, "c": 9.182}, "sites": [["Co", "2a", 0, 0, 0], ["Fe", "2c", 0.5, 0, 0.5], ["Ta", "4k", 0, 0, 0.3302], ["Ta", "4l", 0, 0.5, 0.1685], ["O", "4h", 0.1889, 0, 0.5], ["O", "4i", 0, 0.3119, 0], ["O", "8n", 0, 0.2932, 0.32], ["O", "8o", 0.2046, 0, 0.1769]], "relaxed_in": "r²SCAN+U (U = 2.3 eV on Co and 2.5 eV on Fe)", "starting_structure": "a calculated one from the Materials Project"}, "ground_state": {"method": "r²SCAN+U", "program": "dft", "energy_above_hull_meV_per_atom": 0, "magnetic_order": "antiferromagnetic"}, "notes_on_the_results": {"notes": ["They are fitted to E = −Σ J e·e over pairs of unit vectors, so a positive J favours parallel spins. There are 7 couplings, out to 9.2 Å, which take in those of longer bonds. The fit has no separate term for 4 bonds within that reach. The fit misses the energies by 0.00 meV per spin, where those energies span 3.7 meV per spin.", "All of one atom's couplings add up to: Co +2.62, Fe +3.65 meV. In such a sum each counts as positive where it favours this order. In the model, parallel spins lie 2.5 meV per spin above this order, with the structure held.", "Cooled in UppASD, the model ends in a spiral or canted state, 0.24 meV per spin below this order. That gain is 13.1% of the cooled state's energy. In that state the Co–Fe pairs at 5.69 Å that are opposed in this order have a mean cosine of +0.50, and the Co–Fe pairs at 5.69 Å that are parallel in this order have a mean cosine of +0.50.", "In a classical Monte Carlo (UppASD) the cooled state orders at 6.1 K, against 15 K in mean field. Since that state isn't the collinear order that was calculated, neither of its temperatures is given as a value.", "With the same couplings, quantum spins that all had one S would have mean-field and Curie–Weiss temperatures (S + 1)/S times as large as these classical ones. But the model's moments differ in size, and if the real spins do too, no such factor holds."]}, "run_times": {"this_property": ["r²SCAN+U single point, 6 runs (36 atoms, 24 k-points, spin-polarised): 14 to 27 s each on 16 vCPUs (AMD EPYC), summing to 1.9 min.", "r²SCAN+U single point, 9 runs (spin-polarised): from 20 s (18 atoms, 48 k-points) to 67 s (36 atoms, 24 k-points) on 4 vCPUs (AMD EPYC), summing to 6.5 min.", "UppASD, classical Heisenberg Monte Carlo temperature scan with the model's ground state (4 spins and 30 couplings per cell, supercells of some thousands of spins): 19 s on 16 vCPUs (Intel Xeon).", "Together these used 61 vCPU-minutes."]}}